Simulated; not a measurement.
{"formula": "Ni3(P2O7)2", "space_group": "P2_1/c", "property": "Bader charges", "method": {"name": "r²SCAN+U (U = 2.4 eV on Ni), with Bader's analysis of the density", "program": "our DFT code", "known_error": "In our tests on over 100 crystals, our DFT code's and VASP's mean charges of an element differed by 0.01 e in the median, and by about 0.3 e at most, in perchlorates, where our DFT code's match a calculation with all the electrons."}, "notes": ["Sites are numbered by element in the order of the structure's list, and are given only where an element's atoms differ by 0.05 e or more.", "A Bader charge is not an oxidation state: in a salt it's usually smaller, and in an alloy it also counts how the atoms share the space.", "Our own script averages the atoms' charges, and gives any maximum of the density on a bond between two like atoms of a non-metal or metalloid to those atoms.", "Electrons between the atoms, as in an electride, count as an atom's unless the density has a maximum there.", "The remaining notes are on the crystal's structure and ground state.", "r²SCAN+U can choose the wrong magnetic order, or give one to a crystal that really has none."], "caution": "The crystal's structure or ground state is in some doubt; see the notes after the results.", "values": {"mean_charges_e": {"Ni": 1.52, "P": 3.88, "O": -1.44}, "charges_of_unlike_sites_e": {"Ni1": 1.46, "Ni2": 1.56, "O1": -1.4, "O2": -1.42, "O3": -1.46, "O4": -1.47, "O5": -1.59, "O6": -1.36, "O7": -1.35}, "mean_basin_volumes_Å3": {"Ni": 8.3, "P": 2.8, "O": 14.0}}, "structure": {"cell": {"a": 6.989, "b": 7.823, "c": 9.256, "beta": 110.27}, "sites": [["Ni", "2a", 0, 0, 0], ["Ni", "4e", 0.1869, 0.1261, 0.5224], ["P", "4e", 0.1092, 0.7165, 0.8012], ["P", "4e", 0.4044, 0.0463, 0.2948], ["O", "4e", -0.0096, 0.7168, 0.6257], ["O", "4e", 0.026, 0.5834, 0.8877], ["O", "4e", 0.1408, 0.6138, 0.3775], ["O", "4e", 0.2777, 0.1189, 0.1386], ["O", "4e", 0.3212, 0.6422, 0.8045], ["O", "4e", 0.3823, 0.1515, 0.4271], ["O", "4e", 0.371, 0.5178, 0.1811]], "relaxed_in": "r²SCAN+U (U = 2.4 eV on Ni)", "starting_structure": "a calculated one from the Alexandria database"}, "ground_state": {"method": "r²SCAN+U", "program": "our DFT code", "energy_above_hull_meV_per_atom": 91, "magnetic_order": "ferromagnetic", "kind_of_order_is_decided_in_this_method": false}, "notes_on_the_results": {"notes": ["The basins leave out 2% of the cell, where the density is under 0.001 electrons per bohr³.", "The remaining notes are on the crystal's structure and ground state.", "The magnetic order is undecided, since the lowest states are too close to rank with confidence.", "The crystal comes out as a metal with its U, which suits insulators: a U favours moments, and an order of charges or orbitals that would open a gap can be missed."]}, "run_times": {"this_property": ["Our DFT code, r²SCAN+U single point with Bader charges (42 atoms, 192 k-points, spin-polarised): 3.4 min on 16 vCPUs (AMD EPYC)."]}}